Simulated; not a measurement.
{"material": "amorphous Si₄₆C₂₅N₁₉H₁₀ at 2.580 g/cm³", "nominal_atomic_percent": {"C": 25.0, "H": 10.0, "N": 19.0, "Si": 46.0}, "how_its_cells_were_made": "Learned potentials (NEPs) cooled 6 melts of about 110 atoms (starting temperature 3700 to 4000 K) at 8.2 to 140 K/ps, at the stated density. Of several coolings of each, the amorphous one of lowest energy was annealed by the learned potential PET-MAD. The amorphous ones were 6 from the NEP fitted to PBEsol. VASP, in r²SCAN+rVV10 without spin, then relaxed each glass's atoms at 0 K. Springs hindered gas molecules from forming while it was hot. The density is an input. So fast a quench leaves far more dangling bonds than a real film has, and the composition may really crystallise or unmix.", "cell": "Number 4 of 6. One cell's values scatter about the glass's.", "atoms_in_the_cell": {"C": 28, "H": 11, "N": 21, "Si": 51}, "structure": {"method": "A learned potential's quench, last relaxed in r²SCAN+rVV10 by our DFT code.", "cubic_cell_side_angstrom": 11.01, "positions_angstrom": {"C": [[8.41, 1.31, 3.25], [1.47, 0.63, 7.58], [4.34, 7.29, 0.26], [9.92, 4.46, 9.5], [5.71, 5.02, 1.93], [3.08, 1.16, 1.68], [9.11, 7.09, 8.96], [10.55, 0.88, 5.25], [6.69, 0.23, 8.57], [9.61, 5.97, 1.12], [5.36, 1.19, 3.68], [10.61, 8.74, 0.12], [10.27, 3.82, 3.5], [6.75, 9.21, 4.1], [0.82, 6.16, 7.45], [8.18, 6.44, 3.89], [5.42, 10.31, 0.56], [2.75, 9.69, 10.79], [1.76, 3.44, 8.97], [0.92, 0.69, 10.59], [6.22, 1.82, 0.81], [3.9, 1.32, 9.64], [1.47, 3.46, 5.76], [2.57, 1.19, 4.65], [1.37, 6.17, 10.6], [3.92, 9.04, 2.67], [9.41, 2.38, 0.62], [2.67, 4.08, 3.2]], "H": [[8.34, 8.04, 6.19], [4.47, 3.93, 8.86], [9.3, 5.3, 6.75], [6.29, 2.9, 7.88], [6.15, 4.05, 10.41], [6.43, 4.36, 4.56], [9.47, 2.88, 6.64], [5.22, 5.56, 7.98], [4.31, 3.46, 5.34], [3.2, 4.94, 7.18], [8.03, 4.08, 2.17]], "N": [[6.7, 7.84, 1.64], [0.31, 8.95, 6.11], [1.07, 3.33, 0.7], [7.76, 8.93, 10.22], [1.24, 9.9, 3.56], [4.04, 9.98, 8.08], [3.27, 7.38, 8.57], [5.03, 6.62, 3.88], [7.35, 1.51, 5.92], [9.34, 9.46, 4.2], [1.57, 7.45, 1.92], [8.06, 10.52, 1.52], [4.53, 1.27, 6.71], [0.16, 6.05, 4.68], [6.01, 8.0, 8.23], [9.83, 10.1, 8.56], [1.29, 8.91, 8.81], [7.09, 6.2, 10.43], [2.46, 7.53, 4.86], [0.38, 1.33, 2.55], [3.83, 3.62, 0.36]], "Si": [[4.7, 6.91, 7.7], [0.39, 9.88, 7.64], [7.03, 9.42, 0.68], [6.18, 1.55, 7.27], [9.45, 8.78, 9.77], [0.95, 4.45, 4.18], [0.8, 4.4, 10.29], [0.97, 7.24, 5.8], [9.47, 4.1, 1.74], [2.26, 8.47, 3.23], [1.2, 1.53, 5.91], [10.02, 5.76, 8.03], [3.46, 0.6, 7.95], [7.99, 1.31, 1.39], [8.67, 0.47, 8.49], [1.62, 7.0, 8.9], [5.59, 3.59, 0.68], [7.29, 7.52, 9.3], [4.16, 7.46, 5.36], [3.03, 3.03, 4.72], [8.16, 10.35, 3.25], [0.76, 1.74, 9.01], [2.79, 6.57, 0.9], [3.52, 3.16, 9.68], [6.95, 1.56, 4.27], [1.87, 0.5, 3.05], [6.48, 5.5, 3.6], [0.91, 9.77, 10.57], [10.9, 9.99, 4.72], [9.09, 1.44, 6.42], [4.28, 0.56, 5.05], [8.65, 7.29, 2.15], [5.0, 0.76, 1.91], [3.08, 9.02, 9.09], [5.65, 0.69, 10.27], [9.6, 5.37, 4.39], [8.2, 8.2, 4.72], [2.63, 3.08, 1.52], [8.85, 5.83, 10.39], [4.09, 9.02, 0.81], [2.76, 0.53, 10.94], [5.39, 9.54, 5.41], [5.51, 8.27, 3.04], [1.79, 4.44, 7.32], [0.16, 1.81, 0.88], [3.93, 5.44, 2.59], [9.55, 2.55, 9.67], [5.89, 6.52, 0.68], [10.15, 1.86, 3.67], [5.77, 9.69, 7.75], [0.21, 7.18, 0.8]]}}, "density": {"method": "It's an input.", "g_per_cm3": 2.58}, "pressure": {"method": "The static pressure at that density, in r²SCAN+rVV10 by our DFT code.", "known_error": "It was within 1.5 GPa of VASP's in 19 films. It depends on the quench, and isn't a prediction of a deposited film's stress.", "gpa": -8.4}, "thermal_conductivity": {"method": "Calculated by the harmonic theory of Allen and Feldman, in r²SCAN+rVV10 without spin, by our plane-wave PAW DFT code. That relaxed the cell's atoms again at its volume, to 0.003 eV/Å, and found its force constants by perturbation theory, at 500 eV and the k-point (¼, ¼, ¼). They were interpolated to 4×4×4 wavevectors, with the long-ranged forces of the Born charges. A mode's diffusivity sums its couplings to the others by the heat flux, and we gave that sum's delta function a Gaussian's standard deviation of 1.6 meV, which is four spacings of the lower half of the modes. The modes have Bose–Einstein statistics, and the structure is frozen at every temperature. Anharmonicity, the long free paths of sound waves, any electrons' heat and a film's interfaces are left out.", "known_error": "It failed its check, and can read far too low. For 17 films of silicon nitride, silicon and carbon at room temperature, it gave a median 0.7 of the measured value, and 0.4 to 1.0 for eight in ten. It told them apart no better than one constant does. Hydrogenated silicon came out at a third of the measured value, and a bulk diamond-like carbon at under a tenth. Three carbon films read 0.8 to 1.5 at room temperature, and 0.4 to 0.9 at 100 K.", "cautions": ["Some of these results are doubtful; see the notes after them."], "at_300_k_w_per_m_k": 1.12, "along_x_y_and_z_at_300_k_w_per_m_k": [1.24, 0.998, 1.12], "by_temperature_w_per_m_k": {"100 K": 0.455, "150 K": 0.711, "200 K": 0.894, "250 K": 1.02, "300 K": 1.12, "400 K": 1.24, "500 K": 1.31, "600 K": 1.35}, "notes_on_the_results": {"cautions": ["In this cell, halving or doubling the Gaussian changes the value at 100 K by 21%."]}}, "dielectric_response": {"method": "Perturbation theory in r²SCAN+rVV10 by our DFT code, on a shifted 2×2×2 mesh, with the ions' part from the harmonic modes at Γ. One soft mode can dominate that part in a cell.", "known_error": "These weren't checked against measurements, and defect levels in a quenched cell's gap can inflate them. In 16 cells the electronic constant was a median 7% above that of a method in VASP, and the static one 11%.", "electronic_dielectric_constant": 6.52, "static_dielectric_constant": 11.0, "mean_born_charges_e": {"C": -2.52, "H": -0.58, "N": -2.79, "Si": 2.66}}, "run_times": ["r²SCAN+rVV10 relaxation, perturbation theory with a field and Allen–Feldman sums in our DFT code (111 atoms): 760 s on 16 vCPUs (AMD EPYC)."]}